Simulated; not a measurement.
{"formula": "Ba4Nb2WO12", "space_group": "R3m", "property": "Raman spectrum", "method": {"name": "harmonic modes at Γ, from force constants, Born charges and Raman tensors by perturbation theory in r²SCAN, with Placzek's formula for a powder's areas at 532 nm and 300 K, off resonance", "program": "The DFT code, with our own scripts for the modes, their symmetries and their areas", "known_error": "In our tests on 40 insulators, half of 110 measured Raman lines were met within 1.4%, and nine in ten within 7%; the line of largest area was the one that is measured strongest in 8 of 10 crystals (whose spectra we took from memory), and no efficiency was set against a measured one."}, "notes": ["Strongest means of largest area. Widths aren't calculated, and a narrow line may stand taller.", "Only a few kinds of bond are examined in naming a mode's motion, so it may also stretch others.", "Stability away from Γ wasn't calculated.", "The values leave out spin–orbit coupling.", "The remaining notes are on the crystal's structure and ground state.", "In a wide-gap oxide of Ti, V, Nb, Ta, Mo or W, the gap in r²SCAN is typically 0 to 15% below the measured edge of absorption, by our tests."], "caution": "Some of these results are doubtful; see the notes after them.", "values": {"lines_allowed_by_symmetry": 32, "strongest_line_cm-1": 766, "strongest_line_percent_of_area": 24, "strongest_line_efficiency_1e-9_per_cm_per_sr": 320, "total_efficiency_1e-9_per_cm_per_sr": 1300, "lines": [{"frequency_cm-1": 61, "symmetry": "E", "area_percent_of_strongest": 2, "kinetic_energy_and_motion": "O 68%, Ba 27%"}, {"frequency_cm-1": 88, "symmetry": "E", "area_percent_of_strongest": 4, "kinetic_energy_and_motion": "Ba 67%, W 20%"}, {"frequency_cm-1": 91, "symmetry": "A1", "area_percent_of_strongest": 8, "kinetic_energy_and_motion": "Ba 93%"}, {"frequency_cm-1": 100, "symmetry": "E", "area_percent_of_strongest": 4, "kinetic_energy_and_motion": "Ba 71%, O 21%"}, {"frequency_cm-1": 100, "symmetry": "A1", "area_percent_of_strongest": 15, "kinetic_energy_and_motion": "Ba 89%"}, {"frequency_cm-1": 114, "symmetry": "E", "area_percent_of_strongest": 11, "kinetic_energy_and_motion": "Ba 91%"}, {"frequency_cm-1": 116, "symmetry": "A1", "area_percent_of_strongest": 14, "kinetic_energy_and_motion": "Ba 89%"}, {"frequency_cm-1": 123, "symmetry": "A1", "area_percent_of_strongest": 14, "kinetic_energy_and_motion": "Ba 67%"}, {"frequency_cm-1": 134, "symmetry": "E", "area_percent_of_strongest": "<1", "kinetic_energy_and_motion": "Ba 43%, W 32%, O 25%"}, {"frequency_cm-1": 142, "symmetry": "E", "area_percent_of_strongest": 1, "kinetic_energy_and_motion": "O 79%, Ba 15%"}, {"frequency_cm-1": 157, "symmetry": "E", "area_percent_of_strongest": 7, "kinetic_energy_and_motion": "Nb 34%, O 34%, Ba 29%"}, {"frequency_cm-1": 177, "symmetry": "A1", "area_percent_of_strongest": 2, "kinetic_energy_and_motion": "Nb 43%, W 32%, O 20%"}, {"frequency_cm-1": 178, "symmetry": "E", "area_percent_of_strongest": "<1", "kinetic_energy_and_motion": "O 65%, Nb 30%"}, {"frequency_cm-1": 235, "symmetry": "E", "area_percent_of_strongest": 2, "kinetic_energy_and_motion": "O 81%, Nb 18%"}, {"frequency_cm-1": 258, "symmetry": "A1", "area_percent_of_strongest": "<1", "kinetic_energy_and_motion": "Nb 78%"}, {"frequency_cm-1": 280, "symmetry": "E", "area_percent_of_strongest": "<1", "kinetic_energy_and_motion": "O 92%"}, {"frequency_cm-1": 302, "symmetry": "E", "area_percent_of_strongest": 13, "kinetic_energy_and_motion": "O 57%, Nb 39%"}, {"frequency_cm-1": 320, "symmetry": "A1", "area_percent_of_strongest": 3, "kinetic_energy_and_motion": "O 70%, Nb 19%"}, {"frequency_cm-1": 321, "symmetry": "E", "area_percent_of_strongest": 72, "kinetic_energy_and_motion": "O 86%"}, {"frequency_cm-1": 386, "symmetry": "E", "area_percent_of_strongest": 4, "kinetic_energy_and_motion": "O 95%"}, {"frequency_cm-1": 416, "symmetry": "A1", "area_percent_of_strongest": "<1", "kinetic_energy_and_motion": "O 99%"}, {"frequency_cm-1": 422, "symmetry": "A1", "area_percent_of_strongest": "<1", "kinetic_energy_and_motion": "O 91%"}, {"frequency_cm-1": 424, "symmetry": "E", "area_percent_of_strongest": 2, "kinetic_energy_and_motion": "O 100%"}, {"frequency_cm-1": 437, "symmetry": "A1", "area_percent_of_strongest": 15, "kinetic_energy_and_motion": "O 90%"}, {"frequency_cm-1": 500, "symmetry": "E", "area_percent_of_strongest": "<1", "kinetic_energy_and_motion": "O 99%; stretches W–O and Nb–O"}, {"frequency_cm-1": 528, "symmetry": "E", "area_percent_of_strongest": 20, "kinetic_energy_and_motion": "O 96%; stretches Nb–O"}, {"frequency_cm-1": 567, "symmetry": "A1", "area_percent_of_strongest": 4, "kinetic_energy_and_motion": "O 93%; stretches Nb–O and W–O"}, {"frequency_cm-1": 681, "symmetry": "E", "area_percent_of_strongest": 8, "kinetic_energy_and_motion": "O 84%, Nb 16%; stretches Nb–O"}, {"frequency_cm-1": 719, "symmetry": "E", "area_percent_of_strongest": 7, "kinetic_energy_and_motion": "O 92%; stretches W–O"}, {"frequency_cm-1": 766, "symmetry": "A1", "area_percent_of_strongest": 100, "kinetic_energy_and_motion": "O 96%; stretches Nb–O"}, {"frequency_cm-1": 846, "symmetry": "A1", "area_percent_of_strongest": 22, "kinetic_energy_and_motion": "O 95%; stretches Nb–O"}, {"frequency_cm-1": 872, "symmetry": "A1", "area_percent_of_strongest": 55, "kinetic_energy_and_motion": "O 98%; stretches W–O"}], "optical_modes_by_where_symmetry_allows_them": {"Raman and infrared": "14A1 + 18E", "neither Raman nor infrared": "4A2"}, "mean_electronic_permittivity": 4.6}, "structure": {"cell": {"a": 5.785, "c": 28.143}, "sites": [["Ba", "3a", 0, 0, 0], ["Ba", "3a", 0, 0, 0.1532], ["Ba", "3a", 0, 0, 0.4232], ["Ba", "3a", 0, 0, 0.5792], ["Nb", "3a", 0, 0, 0.2898], ["Nb", "3a", 0, 0, 0.7127], ["W", "3a", 0, 0, 0.8678], ["O", "9b", 0.1631, 0.8369, 0.3277], ["O", "9b", 0.1637, 0.8363, 0.7428], ["O", "9b", 0.1645, 0.8355, 0.9141], ["O", "9b", 0.1753, 0.8247, 0.503]], "relaxed_in": "r²SCAN", "starting_structure": "a calculated one from the Materials Project"}, "ground_state": {"method": "r²SCAN", "program": "dft", "energy_above_hull_meV_per_atom": 0, "magnetic_order": "none"}, "notes_on_the_results": {"notes": ["The line at 321 cm⁻¹ is 72% as strong as the strongest, so the calculation's error could make them change places.", "In the vibration at 766 cm⁻¹, with the largest move of an atom taken as 0.1 Å, the first-order changes of length include −0.03 to +0.09 Å for W–O (1.81 to 2.10 Å long, and changing most at 2.10), −0.10 to −0.05 Å for Nb–O (1.85 to 2.07 Å long, and changing most at 1.95) and −0.01 to +0.04 Å for Ba–O (2.73 to 3.15 Å long, and changing most at 2.76).", "For the three strongest lines, the sites with at least 15% of the kinetic energy are: O1 (50%) and O3 (34%) in the A1 line at 766 cm⁻¹; O2 (59%) and O4 (16%) in the E line at 321 cm⁻¹; O4 (85%) in the A1 line at 872 cm⁻¹. An element's sites are numbered in the structure's order.", "Polar modes are given at their transverse frequencies, with only the Raman area that is scattered within about 15 cm⁻¹ of those. Their longitudinal and oblique waves scatter at other frequencies, up to 877 cm⁻¹, and are left out of the lines, the total and the shares."]}, "run_times": {"this_property": ["r²SCAN DFPT Γ-point phonons, permittivity and Born charges with their ground state (19 atoms, 32 k-points, further k-points of its own for the field's response): 35 s on 16 vCPUs (AMD EPYC).", "r²SCAN DFPT Γ-point phonons with their ground state (19 atoms, 196 k-points): 1.9 min on 16 vCPUs (AMD EPYC).", "r²SCAN DFPT Raman tensors and χ⁽²⁾ with their ground state (19 atoms, 3×3×3 k-mesh, 4×4×4 k-mesh for the density and further k-points of its own for the field's response): 73 s on 16 vCPUs (AMD EPYC).", "Together these used 59 vCPU-minutes."]}}